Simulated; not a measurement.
{"formula": "K2TlCdCl5", "space_group": "Immm", "property": "relaxed structure and formation energy", "method": {"name": "r²SCAN+rVV10", "program": "our DFT code"}, "notes": ["A learned potential took the relaxation's first steps, and DFT finished it. No distortion of lower symmetry was looked for, except any that an order of spins or orbitals brings, so the crystal may be unstable against one.", "The values with spin–orbit coupling rest on a further run, with no atom moved. All the others leave it out. In our tests on six compounds, our DFT code and VASP differed by 0.01 eV per atom on average in the coupling's effect on the formation energy.", "The hull is built from a list of measured and predicted phases of these elements, in the same method. Most of those were relaxed by a learned potential and then loosely by DFT, which in a few left the potential's cell as it was.", "Without spin–orbit coupling, which lowers free atoms of Tl, Pb, Bi and Po, the cohesive energy is too high.", "A label such as Cl1 counts that element's sites, in the structure's order.", "The formation energy is relative to bcc K, hcp Tl, hcp Cd and Cl₂ molecules.", "Our list of phases has no other structure of this formula, so none was compared.", "Without spin–orbit coupling, the gap in r²SCAN+rVV10 of a halide of Tl or Pb is typically about 10% too narrow.", "With spin–orbit coupling a gap in r²SCAN+rVV10 is usually too narrow, so it needn't be nearer the real one than the gap without."], "values": {"formation_energy_eV_per_atom": -1.734, "energy_above_hull_meV_per_atom": 57, "cohesive_energy_eV_per_atom": 3.08, "band_gap_eV": 4.34, "gap_is_direct": true, "least_direct_gap_eV": 4.34, "density_g_per_cm3": 3.55, "volume_Å3_per_atom": 29.75, "magnetic_order": "none", "formation_energy_with_spin_orbit_eV_per_atom": -1.711, "band_gap_with_spin_orbit_eV": 3.96, "least_direct_gap_with_spin_orbit_eV": 4.03, "dimensions_of_bonding": 3, "is_polar": false, "nearest_neighbours_Å": {"Cd–Cl": 2.5, "K–Cl": 3.04, "Tl–Cl": 3.61}, "neighbours": {"K": "7 Cl (1 at 3.04, 2 at 3.05 and 4 at 3.30 Å)", "Tl": "10 Cl (8 at 3.61 and 2 at 3.62 Å)", "Cd": "6 Cl (2 at 2.50 and 4 at 2.63 Å) [CdCl₆ octahedron]", "Cl1": "2 Cd at 2.50 Å (180° apart), 2 K at 3.04 Å and 2 Tl at 3.62 Å", "Cl2": "1 Cd at 2.63 Å, 3 K (1 at 3.05 and 2 at 3.30 Å) and 2 Tl at 3.61 Å"}, "shortest_distances_of_other_pairs_Å": {"K–Cd": 3.94}, "lowest_mixture_of_other_formulas": [{"formula": "K4CdCl6", "space_group": "R-3c", "share_of_atoms": 0.407, "formation_energy_eV_per_atom": -2.081, "structure_is_from": "the Materials Project"}, {"formula": "KCdCl3", "space_group": "Pnma", "share_of_atoms": 0.37, "formation_energy_eV_per_atom": -1.818, "structure_is_from": "the Materials Project"}, {"formula": "TlCl", "space_group": "Pm-3m", "share_of_atoms": 0.222, "formation_energy_eV_per_atom": -1.214, "structure_is_from": "the Materials Project"}], "energy_above_that_mixture_meV_per_atom": 57}, "structure": {"cell": {"a": 5.004, "b": 7.23, "c": 14.8}, "sites": [["K", "4i", 0, 0, 0.2948], ["Tl", "2b", 0, 0.5, 0.5], ["Cd", "2d", 0.5, 0, 0.5], ["Cl", "2c", 0.5, 0.5, 0], ["Cl", "8l", 0, 0.2477, 0.1278]], "relaxed_in": "r²SCAN+rVV10", "before_relaxation": {"source": "a calculated one from the Alexandria database", "space_group": "Immm", "cell": {"a": 5.131, "b": 7.417, "c": 15.046}, "sites": [["K", "4i", 0, 0, 0.2941], ["Tl", "2b", 0, 0.5, 0.5], ["Cd", "2d", 0.5, 0, 0.5], ["Cl", "2c", 0.5, 0.5, 0], ["Cl", "8l", 0, 0.2508, 0.1276]]}}, "notes_on_the_results": {"notes": ["Through its 10 Cl, Tl shares faces with 2 Tl and 4 Cd, and corners with 2 Tl. Through its 6 Cl, Cd shares faces with 4 Tl, and corners with 2 Cd (Cd–Cl–Cd 180°). That count leaves out K.", "No moments survive from a start with parallel spins.", "The band gap is direct, at the zone-boundary point k = (0, 0, 1). Here k is in the reciprocal axes of the conventional cell."], "on_the_method": {"known_error": "On compounds with a large volume per atom in our tests, it missed measured formation enthalpies by 0.06 eV per atom and volumes by 1.7% on average. Its competing phases and elements may have used any of our builds. Put on one zero, their energies agreed within 0.13 meV per atom in nine of ten, but about one magnetic run in fifty ended in another state."}}, "run_times": {"relaxation_and_ground_state": ["The learned potential PET-MAD, first guess at the structure, which DFT may not use (9 atoms): 8 s on 4 vCPUs (AMD EPYC).", "Our DFT code, r²SCAN+rVV10 single point, 2 runs (9 atoms): 10 s (24 k-points) and 23 s (48 k-points, spin-polarised) on 4 vCPUs (Intel Xeon).", "Our DFT code, r²SCAN+rVV10 relaxation (9 atoms, 48 k-points, 6 steps): 27 s on 4 vCPUs (Intel Xeon).", "Our DFT code, r²SCAN+rVV10 relaxation (9 atoms, 135 k-points, 2 steps): 6 s on 16 vCPUs (AMD EPYC).", "Our DFT code, r²SCAN+rVV10 single point with band energies, 2 runs (9 atoms, 48 k-points): 13 s (bands at 4 k-points) and 24 s (bands at 44 k-points) on 4 vCPUs (Intel Xeon).", "Our DFT code, r²SCAN+rVV10+SOC single point with band energies, 2 runs (9 atoms, 24 k-points): 12 s (bands at 11 k-points) and 23 s (with a search for the band edges over many further k-points) on 16 vCPUs (Intel Xeon).", "Together these used 18 vCPU-minutes."]}}